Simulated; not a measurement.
{"series": "Fluorite oxides with 1 Ca on cation sites and 1 anion vacancy, in a cell of 32 formula units, as a (001) film at +2% strain", "what_changes": "the host", "about": "These values are gathered from the members' own records, and the series may have further members that aren't given here. A pair of members is compared in the methods that have both. The methods disagree on it if two put it in opposite orders, each by more than any stated margin, and it's otherwise too close to tell if one is within that margin. Signs are counted likewise. A percentage is null where the mean size is within the margin. Agreement between methods doesn't show that they're right.", "quantities": [{"quantity": "the monoclinic (P2₁/c) phase's energy over that of the polar phase in the film's named orientation, in meV per formula unit", "methods_and_checks": ["DFT, from structures that the learned potential PET-MAD proposed. Each semilocal functional has its own relaxations, and any other method is a single point on those of r²SCAN+rVV10. A film is a bulk cell, strained from its own composition's stress-free polar phase. This phase takes its lowest orientation on that plane in r²SCAN+rVV10, while the polar one that it's set against isn't turned. The other methods mostly keep that orientation, which needn't be their lowest. The nearest checks against measurements follow, for r²SCAN+rVV10. The tetragonal phase's energy over the monoclinic's at 0 K, against the heats of that change in hot HfO2 and ZrO2: 28% too high on 2 values (mark 30%); the change is 98% off. This missed our marks. Whether the dopants with which one lab found a high remanent polarisation (Y, La, Sr, Ba, Nd, Sm and Er) favour polar over monoclinic HfO2, at 6.25%, more than those with a low one (Al, Ga, In, Mg, Co and Ni): 42 of 42 pairs go the right way. This met our marks. The order within either group wasn't tested. Which way HfO2's phases move with more Y, Sr, Ba, Mg or Ce, against experiment: 5 of 6 go the right way. This met our marks. The wrong one is Mg's."], "members": [{"member": "Hf0.5Zr0.5O2", "r²SCAN+rVV10": -63.5, "r²SCAN": -79.7, "PBEsol": -79.6, "LDA": -68.9, "HSE06": -90.0}, {"member": "HfO2", "r²SCAN+rVV10": -70.1, "r²SCAN": -87.2, "PBEsol": -85.2, "LDA": -75.5, "HSE06": -87.4}, {"member": "ZrO2", "r²SCAN+rVV10": -59.0, "r²SCAN": -74.8, "PBEsol": -76.5, "LDA": -65.1, "HSE06": -93.0}], "agreement": {"margin": 2.0, "all methods": {"on_each_member's_sign": {"agree": 3, "disagree": 0}, "on_each_pair's_order": {"agree": 0, "disagree": 3}}, "r²SCAN against r²SCAN+rVV10": {"on_each_member's_sign": {"agree": 3, "disagree": 0}, "on_each_pair's_order": {"agree": 3, "disagree": 0}, "mean_difference": -16.4, "mean_absolute_difference_as_percent_of_the_mean_size": 25.5, "mean_absolute_difference_in_changes_between_members_as_percent_of_their_mean_size": 11.7}, "PBEsol against r²SCAN+rVV10": {"on_each_member's_sign": {"agree": 3, "disagree": 0}, "on_each_pair's_order": {"agree": 3, "disagree": 0}, "mean_difference": -16.2, "mean_absolute_difference_as_percent_of_the_mean_size": 25.3, "mean_absolute_difference_in_changes_between_members_as_percent_of_their_mean_size": 21.6}, "LDA against r²SCAN+rVV10": {"on_each_member's_sign": {"agree": 3, "disagree": 0}, "on_each_pair's_order": {"agree": 3, "disagree": 0}, "mean_difference": -5.63, "mean_absolute_difference_as_percent_of_the_mean_size": 8.8, "mean_absolute_difference_in_changes_between_members_as_percent_of_their_mean_size": 6.3}, "HSE06 against r²SCAN+rVV10": {"on_each_member's_sign": {"agree": 3, "disagree": 0}, "on_each_pair's_order": {"agree": 0, "disagree": 3}, "mean_difference": -25.9, "mean_absolute_difference_as_percent_of_the_mean_size": 40.4, "mean_absolute_difference_in_changes_between_members_as_percent_of_their_mean_size": 150.5}}}, {"quantity": "the best-oriented polar phase's energy over that of the polar phase in the film's named orientation, in meV per formula unit", "methods_and_checks": ["DFT, from structures that the learned potential PET-MAD proposed. Each semilocal functional has its own relaxations, and any other method is a single point on those of r²SCAN+rVV10. A film is a bulk cell, strained from its own composition's stress-free polar phase. This phase takes its lowest orientation on that plane in r²SCAN+rVV10, while the polar one that it's set against isn't turned. The other methods mostly keep that orientation, which needn't be their lowest. The nearest checks against measurements follow, for r²SCAN+rVV10. The tetragonal phase's energy over the monoclinic's at 0 K, against the heats of that change in hot HfO2 and ZrO2: 28% too high on 2 values (mark 30%); the change is 98% off. This missed our marks. Whether the dopants with which one lab found a high remanent polarisation (Y, La, Sr, Ba, Nd, Sm and Er) favour polar over monoclinic HfO2, at 6.25%, more than those with a low one (Al, Ga, In, Mg, Co and Ni): 42 of 42 pairs go the right way. This met our marks. The order within either group wasn't tested. Which way HfO2's phases move with more Y, Sr, Ba, Mg or Ce, against experiment: 5 of 6 go the right way. This met our marks. The wrong one is Mg's."], "members": [{"member": "Hf0.5Zr0.5O2", "r²SCAN+rVV10": -15.2, "r²SCAN": -15.0, "PBEsol": -14.1, "LDA": -14.0, "HSE06": -14.1}, {"member": "HfO2", "r²SCAN+rVV10": -16.1, "r²SCAN": -15.9, "PBEsol": -14.8, "LDA": -14.9, "HSE06": -12.1}, {"member": "ZrO2", "r²SCAN+rVV10": -14.4, "r²SCAN": -14.2, "PBEsol": -13.4, "LDA": -13.2, "HSE06": -15.1}], "agreement": {"margin": 2.0, "all methods": {"on_each_member's_sign": {"agree": 3, "disagree": 0}, "on_each_pair's_order": {"agree": 0, "disagree": 0, "too_close_to_tell": 3}}, "r²SCAN against r²SCAN+rVV10": {"on_each_member's_sign": {"agree": 3, "disagree": 0}, "on_each_pair's_order": {"agree": 0, "disagree": 0, "too_close_to_tell": 3}, "mean_difference": 0.2, "mean_absolute_difference_as_percent_of_the_mean_size": 1.3, "mean_absolute_difference_in_changes_between_members_as_percent_of_their_mean_size": null}, "PBEsol against r²SCAN+rVV10": {"on_each_member's_sign": {"agree": 3, "disagree": 0}, "on_each_pair's_order": {"agree": 0, "disagree": 0, "too_close_to_tell": 3}, "mean_difference": 1.13, "mean_absolute_difference_as_percent_of_the_mean_size": 7.4, "mean_absolute_difference_in_changes_between_members_as_percent_of_their_mean_size": null}, "LDA against r²SCAN+rVV10": {"on_each_member's_sign": {"agree": 3, "disagree": 0}, "on_each_pair's_order": {"agree": 0, "disagree": 0, "too_close_to_tell": 3}, "mean_difference": 1.2, "mean_absolute_difference_as_percent_of_the_mean_size": 7.9, "mean_absolute_difference_in_changes_between_members_as_percent_of_their_mean_size": null}, "HSE06 against r²SCAN+rVV10": {"on_each_member's_sign": {"agree": 3, "disagree": 0}, "on_each_pair's_order": {"agree": 0, "disagree": 0, "too_close_to_tell": 3}, "mean_difference": 1.47, "mean_absolute_difference_as_percent_of_the_mean_size": 12.7, "mean_absolute_difference_in_changes_between_members_as_percent_of_their_mean_size": null}}}, {"quantity": "the polar phase's gap, in eV", "methods_and_checks": ["DFT, from structures that the learned potential PET-MAD proposed. Each semilocal functional has its own relaxations, and any other method is a single point on those of r²SCAN+rVV10. A film is a bulk cell, strained from its own composition's stress-free polar phase. The gap counts a defect's level. The nearest checks against measurements follow. The HSE06 gap, against a film of Hf0.5Zr0.5O2: 6% too high on 1 value (mark 10%). This met our marks."], "members": [{"member": "Hf0.5Zr0.5O2", "r²SCAN+rVV10": 3.91, "r²SCAN": 3.99, "PBEsol": 3.52, "LDA": 3.47, "HSE06": 5.05}, {"member": "HfO2", "r²SCAN+rVV10": 4.0, "r²SCAN": 4.11, "PBEsol": 3.61, "LDA": 3.54, "HSE06": 5.17}, {"member": "ZrO2", "r²SCAN+rVV10": 3.85, "r²SCAN": 3.93, "PBEsol": 3.47, "LDA": 3.41, "HSE06": 4.98}], "agreement": {"margin": 0.03, "all methods": {"on_each_member's_sign": {"agree": 3, "disagree": 0}, "on_each_pair's_order": {"agree": 3, "disagree": 0}}, "r²SCAN against r²SCAN+rVV10": {"on_each_member's_sign": {"agree": 3, "disagree": 0}, "on_each_pair's_order": {"agree": 3, "disagree": 0}, "mean_difference": 0.09, "mean_absolute_difference_as_percent_of_the_mean_size": 2.3, "mean_absolute_difference_in_changes_between_members_as_percent_of_their_mean_size": 20.0}, "PBEsol against r²SCAN+rVV10": {"on_each_member's_sign": {"agree": 3, "disagree": 0}, "on_each_pair's_order": {"agree": 3, "disagree": 0}, "mean_difference": -0.387, "mean_absolute_difference_as_percent_of_the_mean_size": 9.9, "mean_absolute_difference_in_changes_between_members_as_percent_of_their_mean_size": 6.7}, "LDA against r²SCAN+rVV10": {"on_each_member's_sign": {"agree": 3, "disagree": 0}, "on_each_pair's_order": {"agree": 3, "disagree": 0}, "mean_difference": -0.447, "mean_absolute_difference_as_percent_of_the_mean_size": 11.4, "mean_absolute_difference_in_changes_between_members_as_percent_of_their_mean_size": 13.3}, "HSE06 against r²SCAN+rVV10": {"on_each_member's_sign": {"agree": 3, "disagree": 0}, "on_each_pair's_order": {"agree": 3, "disagree": 0}, "mean_difference": 1.15, "mean_absolute_difference_as_percent_of_the_mean_size": 29.3, "mean_absolute_difference_in_changes_between_members_as_percent_of_their_mean_size": 26.7}}}, {"quantity": "the barrier to uniform reversal by the tetragonal structure, in meV per formula unit", "methods_and_checks": ["DFT, from structures that the learned potential PET-MAD proposed. Each semilocal functional has its own relaxations, and any other method is a single point on those of r²SCAN+rVV10. A film is a bulk cell, strained from its own composition's stress-free polar phase. A barrier is its top over the starting state, so it leaves out the larger climb from any lower structure on the way. Barriers have no measured values. The nearest checks against measurements follow, for r²SCAN+rVV10. The steepest slope of a uniform reversal's energy against its polarisation, on the route where it's least, against the coercive fields along c of (111) HfO2 films with Ce, Y or Zr: 7.7 times as large on 5 values (mark 50%). This missed our marks. Films switch by nuclei and moving walls."], "members": [{"member": "Hf0.5Zr0.5O2", "note": "Its own record lists a doubt. In r²SCAN the band by the tetragonal structure settled on another way than in r²SCAN+rVV10, so its top (44.2 meV per formula unit) isn't counted as this route's barrier. In PBEsol the band by the tetragonal structure settled on another way than in r²SCAN+rVV10, so its top (46.7 meV per formula unit) isn't counted as this route's barrier. In LDA the band by the tetragonal structure settled on another way than in r²SCAN+rVV10, so its top (48.2 meV per formula unit) isn't counted as this route's barrier.", "r²SCAN+rVV10": 48.5, "HSE06": 49.6}, {"member": "HfO2", "note": "Its own record lists a doubt. In r²SCAN the band by the tetragonal structure falls into another phase, and has its top between two forms of that, so its top (57.0 meV per formula unit) isn't counted as this route's barrier. In PBEsol the band by the tetragonal structure falls into another phase, and has its top between two forms of that, so its top (57.0 meV per formula unit) isn't counted as this route's barrier. In LDA the band by the tetragonal structure falls into another phase, and has its top between two forms of that, so its top (63.6 meV per formula unit) isn't counted as this route's barrier.", "r²SCAN+rVV10": 62.6, "HSE06": 57.9}, {"member": "ZrO2", "note": "Its own record lists a doubt. In r²SCAN the band by the tetragonal structure settled on another way than in r²SCAN+rVV10, so its top (30.5 meV per formula unit) isn't counted as this route's barrier. In PBEsol the band by the tetragonal structure settled on another way than in r²SCAN+rVV10, so its top (33.2 meV per formula unit) isn't counted as this route's barrier. In LDA the band by the tetragonal structure settled on another way than in r²SCAN+rVV10, so its top (31.5 meV per formula unit) isn't counted as this route's barrier.", "r²SCAN+rVV10": 31.0, "HSE06": 31.7}], "agreement": {"margin": 2.0, "HSE06 against r²SCAN+rVV10": {"on_each_member's_sign": {"agree": 3, "disagree": 0}, "on_each_pair's_order": {"agree": 3, "disagree": 0}, "mean_difference": -0.967, "mean_absolute_difference_as_percent_of_the_mean_size": 4.6, "mean_absolute_difference_in_changes_between_members_as_percent_of_their_mean_size": 18.4}}}, {"quantity": "the barrier to uniform reversal across the cation planes, in meV per formula unit", "methods_and_checks": ["DFT, from structures that the learned potential PET-MAD proposed. Each semilocal functional has its own relaxations, and any other method is a single point on those of r²SCAN+rVV10. A film is a bulk cell, strained from its own composition's stress-free polar phase. A barrier is its top over the starting state, so it leaves out the larger climb from any lower structure on the way. Barriers have no measured values. The nearest checks against measurements follow, for r²SCAN+rVV10. The steepest slope of a uniform reversal's energy against its polarisation, on the route where it's least, against the coercive fields along c of (111) HfO2 films with Ce, Y or Zr: 7.7 times as large on 5 values (mark 50%). This missed our marks. Films switch by nuclei and moving walls."], "members": [{"member": "Hf0.5Zr0.5O2", "r²SCAN+rVV10": 153.5, "r²SCAN": 171.2, "PBEsol": 154.5, "LDA": 143.9, "HSE06": 189.4}, {"member": "HfO2", "r²SCAN+rVV10": 167.5, "r²SCAN": 185.8, "PBEsol": 168.1, "LDA": 157.5, "HSE06": 202.5}, {"member": "ZrO2", "r²SCAN+rVV10": 137.8, "r²SCAN": 155.4, "PBEsol": 140.3, "LDA": 128.8, "HSE06": 177.1}], "agreement": {"margin": 2.0, "all methods": {"on_each_member's_sign": {"agree": 3, "disagree": 0}, "on_each_pair's_order": {"agree": 3, "disagree": 0}}, "r²SCAN against r²SCAN+rVV10": {"on_each_member's_sign": {"agree": 3, "disagree": 0}, "on_each_pair's_order": {"agree": 3, "disagree": 0}, "mean_difference": 17.9, "mean_absolute_difference_as_percent_of_the_mean_size": 11.7, "mean_absolute_difference_in_changes_between_members_as_percent_of_their_mean_size": 2.4}, "PBEsol against r²SCAN+rVV10": {"on_each_member's_sign": {"agree": 3, "disagree": 0}, "on_each_pair's_order": {"agree": 3, "disagree": 0}, "mean_difference": 1.37, "mean_absolute_difference_as_percent_of_the_mean_size": 0.9, "mean_absolute_difference_in_changes_between_members_as_percent_of_their_mean_size": 6.4}, "LDA against r²SCAN+rVV10": {"on_each_member's_sign": {"agree": 3, "disagree": 0}, "on_each_pair's_order": {"agree": 3, "disagree": 0}, "mean_difference": -9.53, "mean_absolute_difference_as_percent_of_the_mean_size": 6.2, "mean_absolute_difference_in_changes_between_members_as_percent_of_their_mean_size": 3.4}, "HSE06 against r²SCAN+rVV10": {"on_each_member's_sign": {"agree": 3, "disagree": 0}, "on_each_pair's_order": {"agree": 3, "disagree": 0}, "mean_difference": 36.7, "mean_absolute_difference_as_percent_of_the_mean_size": 24.0, "mean_absolute_difference_in_changes_between_members_as_percent_of_their_mean_size": 14.5}}}, {"quantity": "the barrier on the lowest free path found, in meV per formula unit", "methods_and_checks": ["DFT, from structures that the learned potential PET-MAD proposed. Each semilocal functional has its own relaxations, and any other method is a single point on those of r²SCAN+rVV10. A film is a bulk cell, strained from its own composition's stress-free polar phase. A barrier is its top over the starting state, so it leaves out the larger climb from any lower structure on the way. On a free path the rows of atoms needn't reverse in step, so its barrier depends on the cell's size. The main method is r²SCAN+rVV10. The other methods have only the saddle that is highest in the main one. Barriers have no measured values. The nearest checks against measurements follow, for r²SCAN+rVV10. The steepest slope of a uniform reversal's energy against its polarisation, on the route where it's least, against the coercive fields along c of (111) HfO2 films with Ce, Y or Zr: 7.7 times as large on 5 values (mark 50%). This missed our marks. Films switch by nuclei and moving walls."], "members": [{"member": "Hf0.5Zr0.5O2", "note": "Its rows are in step at its top. Its own record lists a doubt. In PET-MAD the free path passes through a structure 62 meV per formula unit below both polar states. The barrier that is given counts from the start, and the climb out of that structure is larger. On the free path HSE06 has only a point at the r²SCAN+rVV10 top, and is much lower there. Its own top may lie elsewhere on that path and be higher.", "r²SCAN+rVV10": 15.7, "r²SCAN": 10.1, "PBEsol": 14.0, "LDA": 22.1, "HSE06": 7.8}, {"member": "HfO2", "note": "Its rows are in step at its top. Its own record lists a doubt. In PET-MAD the free path passes through a structure 76 meV per formula unit below both polar states. The barrier that is given counts from the start, and the climb out of that structure is larger. On the free path HSE06 has only a point at the r²SCAN+rVV10 top, and is much lower there. Its own top may lie elsewhere on that path and be higher.", "r²SCAN+rVV10": 16.6, "r²SCAN": 11.0, "PBEsol": 14.9, "LDA": 23.0, "HSE06": 11.4}, {"member": "ZrO2", "note": "No value, for a reason that its own record gives."}], "agreement": {"margin": 2.0, "all methods": {"on_each_member's_sign": {"agree": 2, "disagree": 0}, "on_each_pair's_order": {"agree": 0, "disagree": 0, "too_close_to_tell": 1}}, "r²SCAN against r²SCAN+rVV10": {"on_each_member's_sign": {"agree": 2, "disagree": 0}, "on_each_pair's_order": {"agree": 0, "disagree": 0, "too_close_to_tell": 1}, "mean_difference": -5.6, "mean_absolute_difference_as_percent_of_the_mean_size": 34.7, "mean_absolute_difference_in_changes_between_members_as_percent_of_their_mean_size": null}, "PBEsol against r²SCAN+rVV10": {"on_each_member's_sign": {"agree": 2, "disagree": 0}, "on_each_pair's_order": {"agree": 0, "disagree": 0, "too_close_to_tell": 1}, "mean_difference": -1.7, "mean_absolute_difference_as_percent_of_the_mean_size": 10.5, "mean_absolute_difference_in_changes_between_members_as_percent_of_their_mean_size": null}, "LDA against r²SCAN+rVV10": {"on_each_member's_sign": {"agree": 2, "disagree": 0}, "on_each_pair's_order": {"agree": 0, "disagree": 0, "too_close_to_tell": 1}, "mean_difference": 6.4, "mean_absolute_difference_as_percent_of_the_mean_size": 39.6, "mean_absolute_difference_in_changes_between_members_as_percent_of_their_mean_size": null}, "HSE06 against r²SCAN+rVV10": {"on_each_member's_sign": {"agree": 2, "disagree": 0}, "on_each_pair's_order": {"agree": 0, "disagree": 0, "too_close_to_tell": 1}, "mean_difference": -6.55, "mean_absolute_difference_as_percent_of_the_mean_size": 40.6, "mean_absolute_difference_in_changes_between_members_as_percent_of_their_mean_size": null}}}, {"quantity": "the polarisation that reverses by the tetragonal structure, in μC/cm²", "methods_and_checks": ["DFT, from structures that the learned potential PET-MAD proposed. Each semilocal functional has its own relaxations, and any other method is a single point on those of r²SCAN+rVV10. A film is a bulk cell, strained from its own composition's stress-free polar phase. The nearest checks against measurements follow, for r²SCAN+rVV10. The polarisation by the tetragonal route, against spontaneous ones inferred from Y-doped HfO2 films: 12% off on 3 values (mark 20%). This met our marks. That polarisation, against √3 times the remanent one of (111) HfO2 films with Ce, Y or Zr: 2.1 times as large on 5 values (mark 20%); the changes are 46% off; 2 of 2 go the right way. This missed our marks. A remanent value counts only the part of a film that is polar and switches."], "members": [{"member": "Hf0.5Zr0.5O2", "r²SCAN+rVV10": 41.9, "r²SCAN": 39.4, "PBEsol": 42.9, "LDA": 46.1}, {"member": "HfO2", "r²SCAN+rVV10": 42.5, "r²SCAN": 40.0, "PBEsol": 43.2, "LDA": 46.7}, {"member": "ZrO2", "r²SCAN+rVV10": 41.3, "r²SCAN": 38.6, "PBEsol": 42.4, "LDA": 45.8}], "agreement": {"margin": 0.3, "all methods": {"on_each_member's_sign": {"agree": 3, "disagree": 0}, "on_each_pair's_order": {"agree": 1, "disagree": 0, "too_close_to_tell": 2}}, "r²SCAN against r²SCAN+rVV10": {"on_each_member's_sign": {"agree": 3, "disagree": 0}, "on_each_pair's_order": {"agree": 3, "disagree": 0}, "mean_difference": -2.57, "mean_absolute_difference_as_percent_of_the_mean_size": 6.1, "mean_absolute_difference_in_changes_between_members_as_percent_of_their_mean_size": 16.7}, "PBEsol against r²SCAN+rVV10": {"on_each_member's_sign": {"agree": 3, "disagree": 0}, "on_each_pair's_order": {"agree": 2, "disagree": 0, "too_close_to_tell": 1}, "mean_difference": 0.933, "mean_absolute_difference_as_percent_of_the_mean_size": 2.2, "mean_absolute_difference_in_changes_between_members_as_percent_of_their_mean_size": 33.3}, "LDA against r²SCAN+rVV10": {"on_each_member's_sign": {"agree": 3, "disagree": 0}, "on_each_pair's_order": {"agree": 2, "disagree": 0, "too_close_to_tell": 1}, "mean_difference": 4.3, "mean_absolute_difference_as_percent_of_the_mean_size": 10.3, "mean_absolute_difference_in_changes_between_members_as_percent_of_their_mean_size": 25.0}}}, {"quantity": "the polarisation that reverses across the cation planes, in μC/cm²", "methods_and_checks": ["DFT, from structures that the learned potential PET-MAD proposed. Each semilocal functional has its own relaxations, and any other method is a single point on those of r²SCAN+rVV10. A film is a bulk cell, strained from its own composition's stress-free polar phase. The nearest checks against measurements follow, for r²SCAN+rVV10. The polarisation by the tetragonal route, against spontaneous ones inferred from Y-doped HfO2 films: 12% off on 3 values (mark 20%). This met our marks. That polarisation, against √3 times the remanent one of (111) HfO2 films with Ce, Y or Zr: 2.1 times as large on 5 values (mark 20%); the changes are 46% off; 2 of 2 go the right way. This missed our marks. A remanent value counts only the part of a film that is polar and switches."], "members": [{"member": "Hf0.5Zr0.5O2", "r²SCAN+rVV10": 68.6, "r²SCAN": 70.6, "PBEsol": 68.1, "LDA": 66.7}, {"member": "HfO2", "r²SCAN+rVV10": 69.2, "r²SCAN": 71.1, "PBEsol": 68.7, "LDA": 67.0}, {"member": "ZrO2", "r²SCAN+rVV10": 68.3, "r²SCAN": 70.5, "PBEsol": 68.0, "LDA": 66.2}], "agreement": {"margin": 0.3, "all methods": {"on_each_member's_sign": {"agree": 3, "disagree": 0}, "on_each_pair's_order": {"agree": 1, "disagree": 0, "too_close_to_tell": 2}}, "r²SCAN against r²SCAN+rVV10": {"on_each_member's_sign": {"agree": 3, "disagree": 0}, "on_each_pair's_order": {"agree": 2, "disagree": 0, "too_close_to_tell": 1}, "mean_difference": 2.03, "mean_absolute_difference_as_percent_of_the_mean_size": 3.0, "mean_absolute_difference_in_changes_between_members_as_percent_of_their_mean_size": 33.3}, "PBEsol against r²SCAN+rVV10": {"on_each_member's_sign": {"agree": 3, "disagree": 0}, "on_each_pair's_order": {"agree": 2, "disagree": 0, "too_close_to_tell": 1}, "mean_difference": -0.433, "mean_absolute_difference_as_percent_of_the_mean_size": 0.6, "mean_absolute_difference_in_changes_between_members_as_percent_of_their_mean_size": 22.2}, "LDA against r²SCAN+rVV10": {"on_each_member's_sign": {"agree": 3, "disagree": 0}, "on_each_pair's_order": {"agree": 1, "disagree": 0, "too_close_to_tell": 2}, "mean_difference": -2.07, "mean_absolute_difference_as_percent_of_the_mean_size": 3.0, "mean_absolute_difference_in_changes_between_members_as_percent_of_their_mean_size": 33.3}}}]}